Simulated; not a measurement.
{"series": "Core levels of the products of the adsorption of ClF3 on bare oxides", "what_changes": "the oxide", "about": "These values are gathered from the members' own records, and the series may have further members that aren't given here. A pair of members is compared in the methods that have both. The methods disagree on it if two put it in opposite orders, each by more than any stated margin, and it's otherwise too close to tell if one is within that margin. Signs are counted likewise. A percentage is null where the mean size is within the margin. Agreement between methods doesn't show that they're right.", "quantities": [{"quantity": "Cl 2p3/2 binding energy from the clean face's vacuum level, in eV", "methods_and_checks": ["Plane-wave PAW DFT in VASP 6.6.1, as the difference of total energies with and without a core hole, corrected on a surface for the hole's periodic images. Each functional takes the same structure, which r²SCAN+rVV10 in our DFT code relaxed, mostly from a learned potential's proposal. Each element's binding energies are tied to one measured line, so the functionals' agreement on their size shows little, and it's their changes between members that test them. The runs have a frozen core, and on our test molecules r²SCAN's 2p shifts of Al, Si, P and S were on average 6 to 7% larger than all-electron PySCF's, by up to 0.6 eV, and some metals' were off by as large a share or more. A small shift whose initial- and final-state parts nearly cancel can be off by a larger one. A member with unlike atoms of an element gives the sort that its note names. Unless the quantity names an element, that atom can be of another element from one member to the next, as the one that binds comes first. Outside metals each face has its own zero, its vacuum level, so a change of binding energy between faces includes that of their potentials, and spectra wouldn't show it as it stands. Members can differ in their site and coverage, and their own records have the known errors."], "members": [{"member": "bare anatase TiO₂(101)", "note": "2p3/2 of Cl in ClF2, bonded to 2 F, and to O of the surface; its own record has a doubt; its sort is unchecked against measurements. Its energy was slow to settle, probably as electrons drifted into a level that the hole pulls down, so every functional's value may include some or all of that transfer. Its values, but for PBEsol's, are from a second start, which stops sooner, with less transfer of electrons, and where a transfer is real the first may be the better.", "r²SCAN": 209.66, "HSE06": 210.21, "PBEsol": 209.35}, {"member": "bare wurtzite ZnO(10-10)", "note": "2p3/2 of Cl in ClF2, bonded to 2 F, and to O of the surface; its own record has a doubt; its sort is unchecked against measurements. Its energy was slow to settle, probably as electrons drifted into a level that the hole pulls down, so every functional's value may include some or all of that transfer. Its values, but for PBEsol's, are from a second start, which stops sooner, with less transfer of electrons, and where a transfer is real the first may be the better.", "HSE06": 209.4, "PBEsol": 208.2}, {"member": "bare bixbyite In₂O₃(111)", "note": "2p3/2 of Cl in ClF, bonded to F, and to O of the surface; its own record has a doubt; its sort is unchecked against measurements. Its energy was slow to settle, probably as electrons drifted into a level that the hole pulls down, so every functional's value may include some or all of that transfer.", "r²SCAN": 208.97, "HSE06": 209.57, "PBEsol": 208.89}, {"member": "bare hexagonal La₂O₃(0001)", "note": "2p3/2 of Cl in ClF, bonded to F, and to La of the surface; its own record has a doubt; its sort is unchecked against measurements. Its energy was slow to settle, as La₂O₃'s is without a hole too.", "r²SCAN": 205.26, "HSE06": 205.96, "PBEsol": 205.15}]}, {"quantity": "shift from free ClF3's Cl bonded to 3 F, in eV", "methods_and_checks": ["Plane-wave PAW DFT in VASP 6.6.1, as the difference of total energies with and without a core hole, corrected on a surface for the hole's periodic images. Each functional takes the same structure, which r²SCAN+rVV10 in our DFT code relaxed, mostly from a learned potential's proposal. Each element's binding energies are tied to one measured line, so the functionals' agreement on their size shows little, and it's their changes between members that test them. The runs have a frozen core, and on our test molecules r²SCAN's 2p shifts of Al, Si, P and S were on average 6 to 7% larger than all-electron PySCF's, by up to 0.6 eV, and some metals' were off by as large a share or more. A small shift whose initial- and final-state parts nearly cancel can be off by a larger one. A member with unlike atoms of an element gives the sort that its note names. Unless the quantity names an element, that atom can be of another element from one member to the next, as the one that binds comes first. Outside metals each face has its own zero, its vacuum level, so a change of binding energy between faces includes that of their potentials, and spectra wouldn't show it as it stands. Members can differ in their site and coverage, and their own records have the known errors."], "members": [{"member": "bare anatase TiO₂(101)", "note": "2p3/2 of Cl in ClF2, bonded to 2 F, and to O of the surface; counted from free ClF3's Cl bonded to 3 F; its own record has a doubt; its sort is unchecked against measurements. Its energy was slow to settle, probably as electrons drifted into a level that the hole pulls down, so every functional's value may include some or all of that transfer. Its values, but for PBEsol's, are from a second start, which stops sooner, with less transfer of electrons, and where a transfer is real the first may be the better.", "r²SCAN": -3.13, "HSE06": -2.91, "PBEsol": -3.23}, {"member": "bare wurtzite ZnO(10-10)", "note": "2p3/2 of Cl in ClF2, bonded to 2 F, and to O of the surface; counted from free ClF3's Cl bonded to 3 F; its own record has a doubt; its sort is unchecked against measurements. Its energy was slow to settle, probably as electrons drifted into a level that the hole pulls down, so every functional's value may include some or all of that transfer. Its values, but for PBEsol's, are from a second start, which stops sooner, with less transfer of electrons, and where a transfer is real the first may be the better.", "r²SCAN": -4.27, "HSE06": -3.72, "PBEsol": -4.38}, {"member": "bare bixbyite In₂O₃(111)", "note": "2p3/2 of Cl in ClF, bonded to F, and to O of the surface; counted from free ClF3's Cl bonded to 3 F; its own record has a doubt; its sort is unchecked against measurements. Its energy was slow to settle, probably as electrons drifted into a level that the hole pulls down, so every functional's value may include some or all of that transfer.", "r²SCAN": -3.82, "HSE06": -3.55, "PBEsol": -3.68}, {"member": "bare hexagonal La₂O₃(0001)", "note": "2p3/2 of Cl in ClF, bonded to F, and to La of the surface; counted from free ClF3's Cl bonded to 3 F; its own record has a doubt; its sort is unchecked against measurements. Its energy was slow to settle, as La₂O₃'s is without a hole too.", "r²SCAN": -7.53, "HSE06": -7.15, "PBEsol": -7.43}], "agreement": {"margin": 0.1, "all methods": {"on_each_member's_sign": {"agree": 4, "disagree": 0}, "on_each_pair's_order": {"agree": 6, "disagree": 0}}, "HSE06 against r²SCAN": {"on_each_member's_sign": {"agree": 4, "disagree": 0}, "on_each_pair's_order": {"agree": 6, "disagree": 0}, "mean_difference": 0.355, "mean_absolute_difference_as_percent_of_the_mean_size": 7.6, "mean_absolute_difference_in_changes_between_members_as_percent_of_their_mean_size": 8.1}, "PBEsol against r²SCAN": {"on_each_member's_sign": {"agree": 4, "disagree": 0}, "on_each_pair's_order": {"agree": 6, "disagree": 0}, "mean_difference": 0.0075, "mean_absolute_difference_as_percent_of_the_mean_size": 2.4, "mean_absolute_difference_in_changes_between_members_as_percent_of_their_mean_size": 7.0}}}, {"quantity": "F 1s binding energy from the clean face's vacuum level, in eV", "methods_and_checks": ["Plane-wave PAW DFT in VASP 6.6.1, as the difference of total energies with and without a core hole, corrected on a surface for the hole's periodic images. Each functional takes the same structure, which r²SCAN+rVV10 in our DFT code relaxed, mostly from a learned potential's proposal. Each element's binding energies are tied to one measured line, so the functionals' agreement on their size shows little, and it's their changes between members that test them. The runs have a frozen core, and on our test molecules r²SCAN's 2p shifts of Al, Si, P and S were on average 6 to 7% larger than all-electron PySCF's, by up to 0.6 eV, and some metals' were off by as large a share or more. A small shift whose initial- and final-state parts nearly cancel can be off by a larger one. A member with unlike atoms of an element gives the sort that its note names. Unless the quantity names an element, that atom can be of another element from one member to the next, as the one that binds comes first. Outside metals each face has its own zero, its vacuum level, so a change of binding energy between faces includes that of their potentials, and spectra wouldn't show it as it stands. Members can differ in their site and coverage, and their own records have the known errors."], "members": [{"member": "bare anatase TiO₂(101)", "note": "1s of F, bonded to Ti of the surface; its sort is unchecked against measurements", "r²SCAN": 689.38, "HSE06": 689.39, "PBEsol": 689.4}, {"member": "bare wurtzite ZnO(10-10)", "note": "1s of F, bonded to 2 Zn of the surface; its sort is unchecked against measurements", "r²SCAN": 688.86, "HSE06": 688.76, "PBEsol": 688.87}, {"member": "bare monoclinic ZrO₂(-111)", "note": "1s of F, bonded to 2 Zr of the surface; its sort is unchecked against measurements", "r²SCAN": 689.62, "HSE06": 689.59, "PBEsol": 689.63}, {"member": "bare bixbyite In₂O₃(111)", "note": "1s of F, bonded to 3 In of the surface; its sort is unchecked against measurements", "r²SCAN": 689.66, "HSE06": 689.55, "PBEsol": 689.57}, {"member": "bare hexagonal La₂O₃(0001)", "note": "1s of F, bonded to 3 La of the surface; its own record has a doubt; its sort is unchecked against measurements. Its energy was slow to settle, as La₂O₃'s is without a hole too.", "r²SCAN": 688.11, "HSE06": 688.03, "PBEsol": 688.17}, {"member": "bare monoclinic HfO₂(-111)", "note": "1s of F, bonded to 3 Hf of the surface; its sort is unchecked against measurements", "r²SCAN": 690.76, "HSE06": 690.69, "PBEsol": 690.7}], "agreement": {"margin": 0.1, "all methods": {"on_each_member's_sign": {"agree": 6, "disagree": 0}, "on_each_pair's_order": {"agree": 14, "disagree": 0, "too_close_to_tell": 1}}, "HSE06 against r²SCAN": {"on_each_member's_sign": {"agree": 6, "disagree": 0}, "on_each_pair's_order": {"agree": 14, "disagree": 0, "too_close_to_tell": 1}, "mean_difference": -0.0633, "mean_absolute_difference_as_percent_of_the_mean_size": 0.0, "mean_absolute_difference_in_changes_between_members_as_percent_of_their_mean_size": 5.2}, "PBEsol against r²SCAN": {"on_each_member's_sign": {"agree": 6, "disagree": 0}, "on_each_pair's_order": {"agree": 14, "disagree": 0, "too_close_to_tell": 1}, "mean_difference": -0.00833, "mean_absolute_difference_as_percent_of_the_mean_size": 0.0, "mean_absolute_difference_in_changes_between_members_as_percent_of_their_mean_size": 6.2}}}, {"quantity": "shift from free ClF3's F bonded to Cl, in eV", "methods_and_checks": ["Plane-wave PAW DFT in VASP 6.6.1, as the difference of total energies with and without a core hole, corrected on a surface for the hole's periodic images. Each functional takes the same structure, which r²SCAN+rVV10 in our DFT code relaxed, mostly from a learned potential's proposal. Each element's binding energies are tied to one measured line, so the functionals' agreement on their size shows little, and it's their changes between members that test them. The runs have a frozen core, and on our test molecules r²SCAN's 2p shifts of Al, Si, P and S were on average 6 to 7% larger than all-electron PySCF's, by up to 0.6 eV, and some metals' were off by as large a share or more. A small shift whose initial- and final-state parts nearly cancel can be off by a larger one. A member with unlike atoms of an element gives the sort that its note names. Unless the quantity names an element, that atom can be of another element from one member to the next, as the one that binds comes first. Outside metals each face has its own zero, its vacuum level, so a change of binding energy between faces includes that of their potentials, and spectra wouldn't show it as it stands. Members can differ in their site and coverage, and their own records have the known errors."], "members": [{"member": "bare anatase TiO₂(101)", "note": "1s of F, bonded to Ti of the surface; counted from free ClF3's F bonded to Cl (the mean of 3 such atoms, at 693.16 eV in r²SCAN, which lie from 692.35 to 694.77); its sort is unchecked against measurements", "r²SCAN": -3.78, "HSE06": -3.73, "PBEsol": -3.78}, {"member": "bare wurtzite ZnO(10-10)", "note": "1s of F, bonded to 2 Zn of the surface; counted from free ClF3's F bonded to Cl (the mean of 3 such atoms, at 693.16 eV in r²SCAN, which lie from 692.35 to 694.77); its sort is unchecked against measurements", "r²SCAN": -4.3, "HSE06": -4.35, "PBEsol": -4.3}, {"member": "bare monoclinic ZrO₂(-111)", "note": "1s of F, bonded to 2 Zr of the surface; counted from free ClF3's F bonded to Cl (the mean of 3 such atoms, at 693.16 eV in r²SCAN, which lie from 692.35 to 694.77); its sort is unchecked against measurements", "r²SCAN": -3.54, "HSE06": -3.52, "PBEsol": -3.54}, {"member": "bare bixbyite In₂O₃(111)", "note": "1s of F, bonded to 3 In of the surface; counted from free ClF3's F bonded to Cl (the mean of 3 such atoms, at 693.16 eV in r²SCAN, which lie from 692.35 to 694.77); its sort is unchecked against measurements", "r²SCAN": -3.5, "HSE06": -3.56, "PBEsol": -3.6}, {"member": "bare hexagonal La₂O₃(0001)", "note": "1s of F, bonded to 3 La of the surface; counted from free ClF3's F bonded to Cl (the mean of 3 such atoms, at 693.16 eV in r²SCAN, which lie from 692.35 to 694.77); its own record has a doubt; its sort is unchecked against measurements. Its energy was slow to settle, as La₂O₃'s is without a hole too.", "r²SCAN": -5.05, "HSE06": -5.08, "PBEsol": -5.01}, {"member": "bare monoclinic HfO₂(-111)", "note": "1s of F, bonded to 3 Hf of the surface; counted from free ClF3's F bonded to Cl (the mean of 3 such atoms, at 693.16 eV in r²SCAN, which lie from 692.35 to 694.77); its sort is unchecked against measurements", "r²SCAN": -2.4, "HSE06": -2.43, "PBEsol": -2.48}], "agreement": {"margin": 0.1, "all methods": {"on_each_member's_sign": {"agree": 6, "disagree": 0}, "on_each_pair's_order": {"agree": 14, "disagree": 0, "too_close_to_tell": 1}}, "HSE06 against r²SCAN": {"on_each_member's_sign": {"agree": 6, "disagree": 0}, "on_each_pair's_order": {"agree": 14, "disagree": 0, "too_close_to_tell": 1}, "mean_difference": -0.0167, "mean_absolute_difference_as_percent_of_the_mean_size": 1.1, "mean_absolute_difference_in_changes_between_members_as_percent_of_their_mean_size": 4.8}, "PBEsol against r²SCAN": {"on_each_member's_sign": {"agree": 6, "disagree": 0}, "on_each_pair's_order": {"agree": 14, "disagree": 0, "too_close_to_tell": 1}, "mean_difference": -0.0233, "mean_absolute_difference_as_percent_of_the_mean_size": 1.0, "mean_absolute_difference_in_changes_between_members_as_percent_of_their_mean_size": 5.9}}}, {"quantity": "shift from the substrate's own line, of a surface atom that the species has changed, in eV", "methods_and_checks": ["Plane-wave PAW DFT in VASP 6.6.1, as the difference of total energies with and without a core hole, corrected on a surface for the hole's periodic images. Each functional takes the same structure, which r²SCAN+rVV10 in our DFT code relaxed, mostly from a learned potential's proposal. Each element's binding energies are tied to one measured line, so the functionals' agreement on their size shows little, and it's their changes between members that test them. The runs have a frozen core, and on our test molecules r²SCAN's 2p shifts of Al, Si, P and S were on average 6 to 7% larger than all-electron PySCF's, by up to 0.6 eV, and some metals' were off by as large a share or more. A small shift whose initial- and final-state parts nearly cancel can be off by a larger one. A member with unlike atoms of an element gives the sort that its note names. Unless the quantity names an element, that atom can be of another element from one member to the next, as the one that binds comes first. Outside metals each face has its own zero, its vacuum level, so a change of binding energy between faces includes that of their potentials, and spectra wouldn't show it as it stands. Members can differ in their site and coverage, and their own records have the known errors."], "members": [{"member": "bare anatase TiO₂(101)", "note": "2p3/2 of surface Ti bonded to 5 O, and to F of the species; its own record has a doubt; its sort is unchecked against measurements. Its energy was slow to settle, probably as electrons drifted into a level that the hole pulls down, so every functional's value may include some or all of that transfer.", "HSE06": 0.39, "PBEsol": 0.3}, {"member": "bare wurtzite ZnO(10-10)", "note": "2p3/2 of surface Zn bonded to 3 O, and to F of the species; the mean of 1 at 0.16 and 2 at 0.84 in r²SCAN; its sort is unchecked against measurements", "r²SCAN": 0.61, "HSE06": 0.66, "PBEsol": 0.55}, {"member": "bare monoclinic ZrO₂(-111)", "note": "3d5/2 of surface Zr bonded to 5 O, and to 2 F of the species; its sort is unchecked against measurements", "r²SCAN": 0.21, "HSE06": 0.24, "PBEsol": 0.2}, {"member": "bare bixbyite In₂O₃(111)", "note": "3d5/2 of surface In bonded to 5 O, and to F of the species; its sort is unchecked against measurements", "r²SCAN": 0.12, "HSE06": 0.11, "PBEsol": 0.12}, {"member": "bare hexagonal La₂O₃(0001)", "note": "1s of surface O bonded to O and 4 La; its own record has a doubt; its sort is unchecked against measurements. Its energy was slow to settle, as La₂O₃'s is without a hole too.", "r²SCAN": 3.03, "HSE06": 3.15, "PBEsol": 2.92}, {"member": "bare monoclinic HfO₂(-111)", "note": "4f7/2 of surface Hf bonded to 5 O, and to 2 F of the species; its sort is unchecked against measurements", "r²SCAN": 0.28, "HSE06": 0.3, "PBEsol": 0.26}]}]}